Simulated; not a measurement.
{"formula": "CaPdAl9", "space_group": "P6_3/mmc", "property": "relaxed structure and formation energy", "method": {"name": "r²SCAN", "program": "dft", "known_error": "On alloys and other crystals with few anions or none in our tests, it missed measured formation enthalpies by 0.05 eV per atom and volumes by 1.5% on average. Its competing phases and elements may have used any of our builds. Put on one zero, their energies agreed within 0.13 meV per atom in nine of ten, but about one magnetic run in fifty ended in another state."}, "notes": ["A learned potential took the relaxation's first steps, and DFT finished it. No distortion of lower symmetry was looked for, except any that an order of spins or orbitals brings, so the crystal may be unstable against one.", "The hull is built from a list of measured and predicted phases of these elements, in the same method. Most of those were relaxed by a learned potential and then loosely by DFT, which in a few left the potential's cell as it was.", "In our tests the cohesive energies of 22 transition metals missed by 0.4 eV per atom on average, and a compound carries its elements' errors in proportion.", "The states at the Fermi level are averaged over about 0.1 eV.", "A label such as Al1 counts that element's sites, in the structure's order.", "The formation energy is relative to fcc Ca, fcc Pd (ferromagnetic in r²SCAN, unlike the real metal; the moments lower that metal by about 10 meV per Pd atom) and fcc Al.", "Our list of phases has no other structure of this formula, so none was compared."], "structure": {"cell": {"a": 7.578, "c": 8.111}, "sites": [["Ca", "2b", 0, 0, 0.25], ["Pd", "2c", "1/3", "2/3", 0.25], ["Al", "6h", 0.5288, 0.0576, 0.25], ["Al", "12k", 0.2064, 0.4128, 0.0102]], "relaxed_in": "r²SCAN", "before_relaxation": {"source": "a guess, made by putting other elements into another crystal's structure, and relaxing or resizing it with learned potentials", "space_group": "P6_3/mmc", "cell": {"a": 7.564, "c": 8.078}, "sites": [["Ca", "2b", 0, 0, 0.25], ["Pd", "2c", "1/3", "2/3", 0.25], ["Al", "6h", 0.53, 0.06, 0.25], ["Al", "12k", 0.2061, 0.4122, 0.0115]]}}, "values": {"formation_energy_eV_per_atom": -0.272, "energy_above_hull_meV_per_atom": 40, "cohesive_energy_eV_per_atom": 3.77, "band_gap_eV": 0.0, "states_at_fermi_level_per_eV_per_atom": 0.31, "unenhanced_sommerfeld_coefficient_mJ_per_K2_per_mol_of_atoms": 0.73, "density_g_per_cm3": 3.21, "volume_Å3_per_atom": 18.34, "magnetic_order": "none", "dimensions_of_bonding": 3, "is_polar": false, "nearest_neighbours_Å": {"Pd–Al": 2.56, "Ca–Al": 3.34}, "neighbours": {"Ca": "18 Al (6 at 3.34, 6 at 3.43 and 6 at 3.81 Å)", "Pd": "9 Al (6 at 2.56 and 3 at 2.57 Å) [tricapped trigonal prism]", "Al1": "1 Pd at 2.57 Å, 10 Al (4 at 2.74, 4 at 2.98 and 2 at 3.13 Å) and 2 Ca at 3.81 Å", "Al2": "1 Pd at 2.56 Å, 8 Al at 2.71 to 2.98 Å and 2 Ca at 3.34 and 3.43 Å"}, "lowest_mixture_of_other_formulas": [{"formula": "Al", "share_of_atoms": 0.485}, {"formula": "Ca2Pd3Al9", "space_group": "Cmcm", "share_of_atoms": 0.424, "formation_energy_eV_per_atom": -0.659, "structure_is_by_analogy": true}, {"formula": "CaAl2", "space_group": "Fd-3m", "share_of_atoms": 0.091, "formation_energy_eV_per_atom": -0.363, "structure_is_from": "the Materials Project"}], "energy_above_that_mixture_meV_per_atom": 40}, "notes_on_the_results": {"notes": ["The relaxed crystal is itself among the listed phases, one built by analogy with a form of CaNiAl₉.", "No moments survive from a start with parallel spins."]}, "run_times": {"relaxation_and_ground_state": ["The learned potential PET-MAD, first guess at the structure, which DFT may not use (22 atoms): 10 s on 4 vCPUs (AMD EPYC).", "r²SCAN single point, 2 runs (22 atoms): 12 s (5×5×5 k-mesh, light settings) and 13 s (3×3×3 k-mesh, spin-polarised) on 4 vCPUs (Intel Xeon).", "r²SCAN single point, 2 runs (22 atoms): 6 s (294 k-points) and 8 s (5×5×5 k-mesh, spin-polarised, light settings) on 16 vCPUs (AMD EPYC).", "r²SCAN relaxation (22 atoms, 5×5×5 k-mesh, 5 steps): 9 s on 16 vCPUs (AMD EPYC).", "r²SCAN single point with band energies (22 atoms, 135 k-points, bands at 72 k-points): 14 s on 16 vCPUs (Intel Xeon).", "Together these used 12 vCPU-minutes."]}}